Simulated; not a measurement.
{"material": "amorphous Sb₄₅Ge₂₅Te₁₆Se₁₄", "nominal_atomic_percent": {"Ge": 25.0, "Sb": 45.0, "Se": 14.0, "Te": 16.0}, "how_its_cells_were_made": "A learned potential (a NEP) cooled 6 melts of about 100 atoms (starting temperature 1200 K) at 0.7 K/ps, under 0.3 GPa, and another, PET-MAD, annealed them. VASP, in r²SCAN+rVV10 without spin, then relaxed each glass's atoms and volume at 0 K. The melts were cooled under a load, which was chosen to bring six trial glasses near their measured densities. So fast a quench leaves more disorder than a real glass has, and the composition may really crystallise or unmix.", "cell": "Number 4 of 6. One cell's values scatter about the glass's.", "atoms_in_the_cell": {"Ge": 25, "Sb": 46, "Se": 14, "Te": 16}, "structure": {"method": "A learned potential's quench, last relaxed in r²SCAN+rVV10 by our DFT code.", "cubic_cell_side_angstrom": 14.583, "positions_angstrom": {"Ge": [[9.38, 1.47, 9.01], [7.15, 9.85, 8.29], [3.27, 13.42, 11.31], [13.26, 1.91, 3.6], [2.41, 6.39, 10.86], [12.3, 7.0, 6.38], [2.91, 0.77, 4.53], [13.44, 5.27, 11.47], [0.74, 4.23, 12.79], [4.87, 3.43, 2.78], [14.52, 12.65, 11.73], [11.22, 6.05, 12.42], [12.78, 13.13, 1.77], [13.46, 9.96, 14.42], [2.51, 2.86, 3.28], [10.15, 14.49, 4.92], [2.94, 6.62, 3.45], [8.53, 8.48, 12.77], [11.05, 2.55, 2.54], [1.84, 4.64, 4.85], [1.97, 12.35, 13.15], [3.77, 2.59, 14.19], [9.56, 12.5, 8.29], [3.13, 13.85, 0.3], [12.77, 5.57, 4.47]], "Sb": [[14.03, 3.54, 5.6], [9.24, 12.02, 5.67], [12.79, 13.97, 4.38], [6.38, 0.98, 6.27], [9.23, 4.76, 11.19], [6.64, 7.17, 4.86], [9.41, 4.16, 6.58], [5.17, 5.97, 2.06], [7.73, 7.34, 7.49], [12.73, 11.67, 7.01], [10.33, 4.78, 3.97], [0.77, 12.77, 7.59], [14.31, 0.47, 10.39], [11.85, 8.67, 1.57], [7.82, 3.92, 13.61], [12.92, 3.8, 9.28], [4.25, 2.01, 7.95], [6.18, 1.37, 11.06], [4.52, 11.85, 1.57], [10.78, 13.16, 13.52], [11.06, 5.78, 8.39], [11.25, 3.13, 14.54], [14.0, 6.77, 2.4], [12.97, 9.58, 8.98], [6.47, 11.66, 6.4], [5.65, 6.09, 9.01], [5.72, 9.86, 4.22], [0.03, 7.95, 7.22], [13.91, 4.25, 0.57], [2.11, 11.33, 5.44], [2.46, 1.35, 10.68], [12.38, 11.13, 12.21], [10.9, 2.4, 11.04], [0.19, 9.26, 4.65], [7.25, 12.47, 0.9], [3.88, 4.81, 6.89], [0.56, 1.87, 1.66], [4.61, 9.35, 0.18], [0.82, 8.13, 13.94], [10.71, 6.0, 0.46], [10.49, 8.82, 5.65], [9.2, 7.41, 3.46], [5.52, 10.01, 10.46], [2.76, 9.82, 12.63], [12.23, 10.36, 3.94], [10.91, 1.72, 6.84]], "Se": [[8.19, 14.02, 9.51], [0.01, 11.6, 1.22], [0.02, 7.4, 11.08], [5.03, 14.3, 4.44], [5.7, 2.02, 1.08], [10.77, 8.34, 11.88], [12.75, 0.13, 14.56], [9.28, 10.38, 9.34], [6.86, 7.58, 11.33], [10.76, 11.95, 1.25], [2.12, 1.11, 6.75], [11.74, 13.33, 8.79], [0.57, 1.65, 12.64], [8.28, 6.93, 0.05]], "Te": [[8.03, 11.17, 13.03], [8.08, 10.46, 2.71], [3.72, 8.25, 9.09], [0.83, 10.89, 9.77], [1.67, 4.9, 8.71], [3.18, 5.26, 0.18], [3.45, 7.89, 5.71], [7.29, 3.11, 8.85], [9.07, 0.89, 2.75], [2.4, 8.85, 1.92], [5.17, 13.94, 13.05], [1.51, 13.38, 3.53], [8.4, 1.2, 12.88], [4.3, 12.52, 9.11], [6.47, 3.48, 4.9], [5.23, 3.8, 12.19]]}}, "density": {"method": "The volume that VASP's r²SCAN+rVV10 gave after the learned potential's quench.", "known_error": "It was about 4% under the measured density in 32 chalcogenide glasses and films.", "g_per_cm3": 5.66}, "thermal_conductivity": {"method": "Calculated by the harmonic theory of Allen and Feldman, in r²SCAN+rVV10 without spin, by our plane-wave PAW DFT code. That relaxed the cell's atoms again at its volume, to 0.003 eV/Å, and found its force constants by perturbation theory, at 300 eV and Γ. They were interpolated to 4×4×4 wavevectors. The long-ranged forces of the Born charges are left out in this cell, where the filled and empty levels at that k-point, which may be a defect's, lie within 0.5 eV, and the levels there are smeared by 0.05 eV. A mode's diffusivity sums its couplings to the others by the heat flux, and we gave that sum's delta function a Gaussian's standard deviation of 0.34 meV, which is four spacings of the lower half of the modes. The modes have Bose–Einstein statistics, and the structure is frozen at every temperature. Anharmonicity, the long free paths of sound waves, any electrons' heat and a film's interfaces are left out.", "known_error": "It usually reads low, and it failed its check on changes. For about 35 chalcogenide glasses and films at room temperature, it gave a median of about 0.75 of the measured value, and 0.6 to 1.15 for eight in ten. Most bulk selenides read about 0.7, as did Ge₂Sb₂Te₅, the best-measured film, while one laboratory's films and two Te-rich glasses mostly read high. It followed the changes among bulk Ge–Ga–Se glasses, but among like tellurides it did worse than assuming none. Other temperatures are unchecked, and many such glasses soften or crystallise below 600 K.", "at_300_k_w_per_m_k": 0.154, "along_x_y_and_z_at_300_k_w_per_m_k": [0.143, 0.163, 0.156], "by_temperature_w_per_m_k": {"100 K": 0.144, "150 K": 0.15, "200 K": 0.152, "250 K": 0.153, "300 K": 0.154, "400 K": 0.154, "500 K": 0.155, "600 K": 0.155}}, "run_times": ["r²SCAN+rVV10 relaxation, perturbation theory and Allen–Feldman sums in our DFT code (101 atoms): 1,241 s on 16 vCPUs (AMD EPYC)."]}